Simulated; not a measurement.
{"formula": "YScO3", "space_group": "Ibca", "property": "electric field gradients and quadrupole couplings", "method": {"name": "r²SCAN", "program": "dft", "known_error": "In our tests on 74 crystals, 83 quadrupole couplings of various elements lay typically 10% from the measured ones, and within 25% four times in five, though small ones can be far off."}, "notes": ["The gradients are for atoms at rest. Vzz is the tensor's principal value of largest size. A coupling is the size of eQVzz/h, for the isotope's tabulated quadrupole moment Q (Stone, IAEA, INDC(NDS)-0833, 2021). A site's number counts its element's sites in the structure's order.", "The remaining notes are on the crystal's structure and ground state.", "The gap in r²SCAN is typically 20 to 30% too narrow, by our tests."], "caution": "Some of these results are doubtful; see the notes after them.", "values": {"sites": {"Y1": {"Vzz_1e21_V_per_m2": -11.0, "asymmetry": 0.6}, "Y2": {"Vzz_1e21_V_per_m2": 6.53, "asymmetry": 0.72}, "Sc1": {"Vzz_1e21_V_per_m2": 4.54, "asymmetry": 0.82, "Vzz_axis": "at 71° to its shortest bond (to O)", "isotope": "45Sc", "quadrupole_coupling_size_MHz": 24.2, "highest_NQR_line_MHz": 4.81}, "Sc2": {"Vzz_1e21_V_per_m2": -2.36, "asymmetry": 0.77, "Vzz_axis": "at 51° to its shortest bond (to O)", "isotope": "45Sc", "quadrupole_coupling_size_MHz": 12.6, "highest_NQR_line_MHz": 2.52}, "O1": {"Vzz_1e21_V_per_m2": 2.76, "asymmetry": 0.47, "isotope": "17O", "quadrupole_coupling_size_MHz": 1.71, "highest_NQR_line_MHz": 0.494}, "O2": {"Vzz_1e21_V_per_m2": -2.69, "asymmetry": 0.51, "isotope": "17O", "quadrupole_coupling_size_MHz": 1.66, "highest_NQR_line_MHz": 0.477}, "O3": {"Vzz_1e21_V_per_m2": -1.61, "asymmetry": 0.72, "isotope": "17O", "quadrupole_coupling_size_MHz": 0.995, "highest_NQR_line_MHz": 0.276}}}, "structure": {"cell": {"a": 10.187, "b": 10.213, "c": 10.293}, "sites": [["Y", "8d", 0.25, 0.0322, 0], ["Y", "8e", 0, 0.25, 0.0361], ["Sc", "8b", 0.25, 0.25, 0.25], ["Sc", "8c", 0.4626, 0, 0.25], ["O", "16f", 0.1098, 0.1505, 0.8744], ["O", "16f", 0.1163, 0.1082, 0.1616], ["O", "16f", 0.1577, 0.1224, 0.6182]], "relaxed_in": "r²SCAN", "starting_structure": "an ordered model of a disordered alloy, made by putting other elements into a structure from the Materials Project or the Crystallography Open Database and relaxing it with the learned potential PET-OMat"}, "ground_state": {"method": "r²SCAN", "program": "dft", "energy_above_hull_meV_per_atom": 38, "magnetic_order": "none"}, "notes_on_the_results": {"notes": ["Where the asymmetry is near 1, Vzz's sign and axis say little.", "The remaining notes are on the crystal's structure and ground state.", "Another structure of this formula, one from the Materials Project in space group Pnma, lies 23 meV per atom below the crystal."]}, "run_times": {"this_property": ["r²SCAN single point with electric field gradients (40 atoms, 72 k-points): 12 s on 16 vCPUs (AMD EPYC)."]}}